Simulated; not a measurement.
{"material": "amorphous Al₀.₇Y₀.₃O₁.₅ on SiGe", "family": "amorphous insulators on silicon, germanium and other cubic channels", "design": {"channel": "SiGe", "host": "Al", "guest": "Y", "share": 0.3, "nitrogen": 0}, "what": "band alignment of amorphous Al₀.₇Y₀.₃O₁.₅ and SiGe(001), as the mean of 10 stacks", "method": "A stack is periodic, with two abrupt interfaces on SiGe(001), and has no native oxide, interlayer or hydrogen. No fixed charge is added. The insulator has just enough extra anions to take the electrons of the faces' cut bonds. The channel is an unstrained, ordered cell of eight atoms, and not a random alloy. The insulator was melted and quenched between the faces by the learned potential PET-MAD, with every mass set to 25 u, under restraints that keep the channel whole, its back bonds free of anions, the anions apart and the film unpolarised. Then r²SCAN relaxed it for up to about eight steps at one k-point, with the channel's inner planes held, and lined up the two sides by the potentials at their atoms. The insulator's edges are medians over 6 cells of the glass alone, which PET-MAD quenched and r²SCAN relaxed. They are from PBE0 with 1/ε∞ of exact exchange, in one snapshot of PET-MAD's zero-point and 300 K vibrations. The channel's edges are HSE06's at r²SCAN's lattice, with the valence edge raised as spin–orbit coupling raises r²SCAN's. The code is our DFT code, but for the channel's lattice and spin–orbit shift and the glass's ε∞, which are VASP's. VASP is version 6.6.1, in our patched build r9 for the channel, and our patched build r10 for the permittivity. Stacks and cells of the glass are tested by their structures, with limits of our own, and those that fail are left out of the means. A stack fails if no chain of bonds leads through its insulator, if it holds a molecule of N₂, or if it partly crystallised. A cell of the glass fails for either of the last two reasons, and also counts as partly crystallised if neighbouring cations' bond-order vectors q₆ overlap by over 0.5 on average. One with a bond between two anions is also run in r²SCAN on 2×2×2 k-points, and fails unless it has a gap of at least 0.5 eV there. Any that fail several tests are counted under only one. The method's own check against measurements was made without these tests. PET-MAD gives forces in two ways, as the gradient of its energy and by a quicker direct prediction, which needn't agree with it. The glass alone was quenched with the gradient. The stacks, and the glasses in the method's own check against measurements, were quenched with the direct forces. On average, the middles of the stacks' films are 92% as dense as the glass. In 1 of the 10 stacks that count, the potential bends inside the channel as if that had lost electrons to the film. The optical permittivity is from r²SCAN in VASP.", "check_against_measurements": {"summary": "This method failed its check, against internal photoemission from one group on 12 channels and photoemission from seven groups on silicon. Between channels, a change in the insulator's conduction edge over the channel's valence edge was 0.68 eV off (root mean square), where 0.5 was allowed and predicting no change gives 0.70. A change of insulator was 0.69 eV off for electrons, against 0.64, and 0.87 for holes, against 0.92. Without silica, both were about twice as far off as predicting no change. Against internal photoemission, the conduction edges of insulators other than silica lay 0.5 eV too low on silicon, on average, and 0.5 eV too high on germanium. Barriers for holes were 0.7 eV too high on average, and Al₂O₃'s and HfO₂'s on silicon 0.9 to 2.3 eV too high. Nine of the alloy channels weren't compared, SiGe among them. The channel's gap, which the barrier for electrons subtracts, is unchecked, as are the density, the permittivity and the bonds.", "properties": {}}, "caveats": ["The potential feels no long-range field, and it sets where the ions near the interface end up, and so the interface's dipole. Melting eight pairs again in r²SCAN moved their mean barriers by up to 0.7 eV, and the standard errors leave that out.", "A stack has a gap if r²SCAN gives it over 0.3 eV at its one k-point. The others are averaged in, and the mean is unsound if they are the majority.", "By our own rule, a cell is partly crystallised if its cations' strongest Bragg peak is over half a perfect crystal's. Glassy ones have 0.15 to 0.4 of it, and some lie between.", "The hybrid's gaps of these glasses can miss those of real films by about 2 eV either way. Silica's is 9.9 eV against a measured 8.9 (Afanas'ev and Stesmans, 2000)."], "percent_of_stacks_with_a_gap": 90.0, "channel_gap_ev": 0.881, "values": {"electron_barrier_ev": 2.195, "hole_barrier_ev": 3.52, "insulator_gap_ev": 6.597, "density_g_cm3": 3.71, "optical_permittivity": 3.046}, "standard_errors_of_sampling": {"electron_barrier_ev": 0.128, "hole_barrier_ev": 0.131, "insulator_gap_ev": 0.047, "density_g_cm3": 0.049, "optical_permittivity": 0.028}, "standard_deviation_between_stacks_ev": 0.386, "with_the_glass_edges_from": {"r2scan": {"electron_barrier_ev": 1.465, "hole_barrier_ev": 2.013}, "hse06": {"electron_barrier_ev": 1.704, "hole_barrier_ev": 2.826}, "dielectric_dependent_pbe0_at_rest": {"electron_barrier_ev": 2.297, "hole_barrier_ev": 3.713}}, "tests_of_the_structures": {"stacks": {"calculated": 10, "passed": 10}, "cells_of_the_glass": {"calculated": 6, "passed": 6}}, "definitions": "The barrier for holes is the channel's valence edge less the insulator's, and that for electrons is the insulator's conduction edge less the channel's. By our own rule, the glass's valence edge passes over one filled level for every 20 anions, which in oxides usually puts it 0.2 to 0.7 eV under the highest, and with nitrogen can put it further. Its conduction edge passes over up to as many empty levels that are spread over fewer than ten atoms.", "run_times": ["r²SCAN and HSE06 on the channel's crystal in our DFT code (8 atoms): 40 s on 16 vCPUs (AMD EPYC).", "melt and quench of the insulator on the channel with PET-MAD, 10 runs (239 atoms): 1,036 to 1,343 s each on 16 vCPUs (AMD EPYC).", "r²SCAN relaxation of the stack in our DFT code, 10 runs (239 atoms): 140 to 410 s each on 16 vCPUs (AMD EPYC, Intel Xeon).", "melt, quench and vibrations of the glass with PET-MAD, on its energy's gradient, 6 runs (115 atoms): 2,266 to 3,329 s each on 4 vCPUs (AMD EPYC, Intel Xeon).", "r²SCAN relaxation of the glass in our DFT code, 6 runs (115 atoms): 130 to 375 s each on 16 vCPUs (Intel Xeon).", "levels of the glass in our DFT code, once with HSE06 and twice with dielectric-dependent PBE0, 6 runs (115 atoms): 246 to 623 s each on 16 vCPUs (Intel Xeon)."]}